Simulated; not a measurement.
{"formula": "HfNiSi", "space_group": "Pnma", "property": "pair of antisites", "of": {"defect": "Ni and Si on each other's sites", "charge": 0}, "method": {"name": "r²SCAN supercell, relaxed in a fixed cell", "program": "dft", "known_error": "It wasn't checked against measurement; in our tests larger cells changed it by up to 0.52 eV, and may change it by more where the two atoms aren't neighbours or leave their sites."}, "notes": ["Two nearby atoms of unlike elements, from among Hf, Ni and Si, were exchanged in a supercell of 48 atoms that repeats every 9.6 Å, and all atoms were relaxed in the fixed cell.", "The values leave out spin–orbit coupling."], "caution": "The crystal's structure or ground state is in some doubt; see the notes after the results.", "structure": {"cell": {"a": 6.393, "b": 3.771, "c": 7.18}, "sites": [["Hf", "4c", 0.0166, 0.25, 0.1856], ["Ni", "4c", 0.1399, 0.25, 0.5616], ["Si", "4c", 0.2725, 0.25, 0.8859]], "relaxed_in": "r²SCAN", "starting_structure": "a calculated one from the Materials Project"}, "values": {"energy_to_exchange_two_nearby_atoms_eV": 2.45}, "ground_state": {"method": "r²SCAN", "program": "dft", "energy_above_hull_meV_per_atom": 0, "magnetic_order": "none"}, "notes_on_the_results": {"notes": ["The cheapest pair is Ni–Si (2.34 Å), whose exchange takes 2.45 eV.", "The mean distance to the atoms that were nearest to each site goes from 2.38 to 2.43 Å with Si on Ni's site (3 Si and 1 Ni, which end at 2.23 to 2.60 Å) and from 2.38 to 2.44 Å with Ni on Si's site (1 Si and 3 Ni, which end at 2.23 to 2.59 Å).", "A learned potential (PET-OMat) gave DFT its first guesses, and found no other low minimum by pushing the atoms around this pair, leaving aside any in which it goes back. Also relaxed: Ni–Si (2.38 Å), 0.19 eV higher; Ni–Si (2.48 Å), 0.33 eV higher. That comparison is only on the relaxation's coarser k-points. Further pairs were relaxed only with that potential, which puts Hf–Ni (2.81 Å), Hf–Ni (2.80 Å), Hf–Ni (2.99 Å) and 4 more higher, though it can misrank them.", "The remaining notes are on the crystal's structure and ground state.", "Learned potentials relaxed some other structures of this formula and put them higher, and DFT didn't calculate them, so one may still be lower."]}, "run_times": {"this_property": ["The learned potential PET-OMat, relaxations of a supercell with an antisite pair (48 atoms, 10 defect positions): 27 s on 16 vCPUs (AMD EPYC).", "r²SCAN relaxation in a fixed cell, 4 runs (48 atoms, 3×3×3 k-mesh): from 73 s (6 steps) to 2.3 min (4 steps) on 16 vCPUs (Intel Xeon), summing to 6.9 min.", "r²SCAN single point, 7 runs (48 atoms): from 2.0 min (3×3×3 k-mesh, spin-polarised) to 7.0 min (6×6×6 k-mesh) on 16 vCPUs (Intel Xeon), summing to 22 min.", "r²SCAN single point, 2 runs (12 atoms): 10 s (108 k-points) and 48 s (864 k-points) on 4 vCPUs (Intel Xeon).", "Together these used 7.9 vCPU-hours.", "Its runs, timed or not, include those on the perfect crystal."]}}